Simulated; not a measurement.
{"formula": "NbMoGa", "space_group": "I4mm", "property": "relaxed structure and formation energy", "method": {"name": "r²SCAN", "program": "dft", "known_error": "On alloys and other crystals with few anions or none in our tests, it missed measured formation enthalpies by 0.05 eV per atom and volumes by 1.5% on average. Its competing phases and elements may have used any of our builds. Put on one zero, their energies agreed within 0.13 meV per atom in nine of ten, but about one magnetic run in fifty ended in another state."}, "notes": ["A learned potential took the relaxation's first steps, and DFT finished it. No distortion of lower symmetry was looked for, except any that an order of spins or orbitals brings, so the crystal may be unstable against one.", "The hull is built from a list of measured and predicted phases of these elements, in the same method. Most of those were relaxed by a learned potential and then loosely by DFT, which in a few left the potential's cell as it was.", "In our tests the cohesive energies of 22 transition metals missed by 0.4 eV per atom on average, and a compound carries its elements' errors in proportion.", "The states at the Fermi level are averaged over about 0.1 eV.", "The formation energy is relative to bcc Nb, bcc Mo and α-Ga.", "Our list of phases has no other structure of this formula, so none was compared."], "structure": {"cell": {"a": 3.368, "c": 8.589}, "sites": [["Nb", "2a", 0, 0, 0], ["Mo", "2a", 0, 0, 0.3392], ["Ga", "2a", 0, 0, 0.674]], "relaxed_in": "r²SCAN", "before_relaxation": {"source": "a calculated one from the Alexandria database", "space_group": "I4mm", "cell": {"a": 3.388, "c": 8.639}, "sites": [["Nb", "2a", 0, 0, 0], ["Mo", "2a", 0, 0, 0.34], ["Ga", "2a", 0, 0, 0.674]]}}, "values": {"formation_energy_eV_per_atom": -0.217, "energy_above_hull_meV_per_atom": 115, "cohesive_energy_eV_per_atom": 5.18, "band_gap_eV": 0.0, "states_at_fermi_level_per_eV_per_atom": 0.36, "unenhanced_sommerfeld_coefficient_mJ_per_K2_per_mol_of_atoms": 0.85, "density_g_per_cm3": 8.82, "volume_Å3_per_atom": 16.23, "magnetic_order": "none", "dimensions_of_bonding": 3, "is_polar": true, "nearest_neighbours_Å": {"Nb–Mo": 2.75, "Mo–Ga": 2.77}, "neighbours": {"Nb": "5 Mo (4 at 2.75 and 1 at 2.91 Å), 5 Ga (1 at 2.80 and 4 at 2.81 Å) and 4 Nb at 3.37 Å", "Mo": "5 Nb (4 at 2.75 and 1 at 2.91 Å), 5 Ga (4 at 2.77 and 1 at 2.88 Å) and 4 Mo at 3.37 Å", "Ga": "5 Mo (4 at 2.77 and 1 at 2.88 Å) and 5 Nb (1 at 2.80 and 4 at 2.81 Å)"}, "shortest_distances_of_other_pairs_Å": {"Ga–Ga": 3.37}, "lowest_mixture_of_other_formulas": [{"formula": "Nb3Ga2", "space_group": "P4/mbm", "share_of_atoms": 0.556, "formation_energy_eV_per_atom": -0.449, "structure_is_from": "the Materials Project"}, {"formula": "Mo3Ga", "space_group": "Pm-3n", "share_of_atoms": 0.444, "formation_energy_eV_per_atom": -0.187, "structure_is_from": "the Materials Project"}], "energy_above_that_mixture_meV_per_atom": 115}, "notes_on_the_results": {"notes": ["No lower state came from starting with parallel or opposed spins."]}, "run_times": {"relaxation_and_ground_state": ["The learned potential PET-MAD, first guess at the structure, which DFT may not use (3 atoms): 12 s on 4 vCPUs (Intel Xeon).", "r²SCAN single point, 9 runs: from 5 s (3 atoms, 800 k-points, light settings) to 24 s (6 atoms, 400 k-points, spin-polarised, light settings) on 4 vCPUs (Intel Xeon), summing to 1.7 min.", "r²SCAN relaxation (3 atoms, 864 k-points, 6 steps): 13 s on 4 vCPUs (Intel Xeon).", "r²SCAN relaxation (3 atoms, 4,608 k-points, 6 steps): 11 s on 16 vCPUs (Intel Xeon).", "r²SCAN single point with band energies (3 atoms, 864 k-points, bands at 348 k-points): 13 s on 4 vCPUs (Intel Xeon).", "Together these used 12 vCPU-minutes."]}}